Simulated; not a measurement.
{"formula": "Ca2InGa", "space_group": "P4/mmm", "property": "plasma frequency and Fermi velocity", "method": {"name": "r²SCAN", "program": "The DFT code and BoltzTraP2 26.3.1", "known_error": "In our tests on 28 metals, its plasma frequencies missed the measured ones by 13% in the median and were mostly too high, most of all in the magnets Fe and FeSn, at 1.7 and 2.6 times the measured."}, "notes": ["BoltzTraP2 interpolated the bands from 1200 irreducible k-points. The sums over the Fermi surface are at 300 K, without spin–orbit coupling. The plasma frequency is Drude's, unscreened. All electrons are taken to have one mean free path λ, which isn't calculated. Correlations that make electrons heavier are left out."], "structure": {"cell": {"a": 5.303, "c": 3.756}, "sites": [["Ca", "2e", 0, 0.5, 0.5], ["In", "1a", 0, 0, 0], ["Ga", "1c", 0.5, 0.5, 0]], "relaxed_in": "r²SCAN", "starting_structure": "a calculated one from the Alexandria database"}, "values": {"plasma_frequency_eV": 6.56, "rms_fermi_velocity_1e5_m_per_s": 10.2, "resistivity_times_mean_free_path_1e-16_ohm_m2": 11.8, "lowest_plasma_frequency_eV": 6.44, "highest_plasma_frequency_eV": 6.61, "resistivity_times_mean_free_path_along_best_axis_1e-16_ohm_m2": 11.8, "resistivity_times_mean_free_path_along_worst_axis_1e-16_ohm_m2": 11.8}, "ground_state": {"method": "r²SCAN", "program": "dft", "energy_above_hull_meV_per_atom": 49, "magnetic_order": "none"}, "notes_on_the_results": {"notes": ["The plasma frequency is 6.61 eV in the ab plane and 6.44 along c, with a root mean square of 6.56. On their own k-mesh, these sums have 0.42 states per eV and atom at the Fermi level."]}, "run_times": {"this_property": ["r²SCAN single point with band energies, 6 runs (4 atoms, 432 k-points): from 8 s (bands at 80 k-points) to 20 s (bands at 320 k-points) on 4 vCPUs (AMD EPYC), summing to 88 s.", "r²SCAN single point with band energies (4 atoms, 432 k-points, bands at 1,200 k-points): 11 s on 16 vCPUs (AMD EPYC).", "BoltzTraP2, band interpolation and Boltzmann transport, 4 runs (4 atoms, 4 bands): from 9 s (195 irreducible k-points) to 18 s (1,200 irreducible k-points) on 4 vCPUs (Intel Xeon), summing to 47 s.", "Together these used 12 vCPU-minutes."]}}